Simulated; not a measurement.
{"title": "Ligand exchange on a hydrogen-ended face, on Si(111), with one H on each top Si atom: SiCl₄ binds at Si–H and loses Cl as HCl", "sort": "ligand exchange on a hydrogen-ended face", "process": "Steps of this sort occur in a precursor's half-cycle of atomic layer deposition. These molecules and this surface are one of many combinations that were calculated for comparison, and need not be a working process.", "equation": "Si–H* + SiCl₄ → Si–SiCl₃* + HCl", "notation": "A star marks what is bound to the surface.", "surface": "Si(111), with one H on each top Si atom", "molecules": ["SiCl₄, silicon tetrachloride", "HCl, hydrogen chloride"], "series": [{"series": "on several surfaces: SiCl₄ binds at X–H and loses Cl as HCl", "what_changes": "the surface", "here": "Si(111), with one H on each top Si atom"}, {"series": "on Si(111), with one H on each top Si atom: MCl₄ binds at Si–H and loses Cl as HCl", "what_changes": "the central atom M", "here": "Si"}, {"series": "on Si(111), with one H on each top Si atom: a precursor of Si binds at Si–H and loses Cl as HCl", "what_changes": "the rest of the precursor", "here": "SiCl₄"}], "method": {"slab": "The slab was cut from the bulk crystal, with 3 bilayers and an H-capped back. The lowest bilayer and its H are held. The cell has r²SCAN+rVV10's own lattice constants. For this record DFT relaxed all but the 27 held atoms of the slab's 72 (Si₅₄H₁₈), in a periodic cell of 11.53 by 11.53 Å at 120° (1.15 nm²) that is 27.5 Å high. Any DFT that went into making the slab beforehand, as for its lattice constants, was done in our DFT code, another plane-wave PAW code.", "dft": "Plane-wave PAW DFT in VASP 6.6.1, with a cutoff of 500 eV, a 2×2 mesh of k-points shifted from Γ by 0.5 and 0.5 of a step, Gaussian smearing of 0.01 eV and a dipole correction. Each gas is one molecule in a box, at the same cutoff. The PAW datasets are VASP's Cl_h, H_GW and Si, whose projectors are applied in real space on slabs. Structures were converged on r²SCAN+rVV10's own forces, to 0.03 eV/Å unless a doubt says otherwise, by our optimiser, in which a learned potential only chooses the next point. Each energy is then a single point from a fresh start, with its total moment held at a whole number. Where a closed shell on a slab had orbitals that polarise easily, or a narrow gap, a start with opposed moments was tried too, and a triplet if that won, if the gap was narrow or, in r²SCAN+rVV10, if one atom had filled and empty levels close together. A molecule with a small gap was tried at other total moments. Other methods began from r²SCAN+rVV10's moments, and on a slab kept an open shell's total. The lowest state is given, and that search can miss a lower one. The values in HSE06-D3(BJ), rev-vdW-DF2 and RPBE are such single points on r²SCAN+rVV10's structures, and not those methods' own minima or saddles. RPBE has no dispersion term, so can put a state that dispersion binds, as it does a large adsorbed molecule, far too high. Short launches in RPBE start each run, seed its spins, and print the charges of r²SCAN+rVV10's orbitals, which they then hold still. Their energies and forces, of which VASP can warn, aren't used.", "search": "Paths were searched with the potential PET-MAD (PET-MAD-S 1.6, learned from r²SCAN without spin), with D3(BJ) added. From 2 choices of reacting atoms it relaxed 221 poses with the bonds half made, tried to climb from 32 of them to saddles, and drove the bonds from 20 other starts, and found 22 paths, repeats included. A second learned potential made 130 further searches for saddles and relaxed 200 poses of the adsorbed gas. One of the lowest paths was then tried in DFT. Each saddle has a negative curvature in DFT, and was followed down on both sides. A lower path, or another reaction altogether, may exist. Any barrier between the gas and the path's start wasn't searched for in DFT.", "clusters": "A value “on a cluster” is the slab's in HSE06-D3(BJ), plus the named method's less HSE06-D3(BJ)'s on H10Cl4Si5, which is cut from each structure around the reacting atoms, with H on its 9 cut bonds. A gas is its own cluster. Those runs are PySCF's, all-electron and scalar-relativistic (X2C), with density fitting and no counterpoise correction. The functionals are in x2c-TZVPPall with added diffuse functions, and the VV10 and rVV10 terms are evaluated on densities that were converged without them. CCSD(T) is on restricted Hartree–Fock orbitals in x2c-TZVPPall, with a frozen core, and without the empty natural orbitals that MP2 and HSE06 hardly fill. MP2 adds those orbitals and the step to x2c-QZVPPall with diffuse functions, without extrapolating. Whatever the cluster leaves out, such as most of a molecule's binding by dispersion, stays the hybrid's. As a test of the cut, the change from r²SCAN+rVV10 to HSE06-D3(BJ) in the barrier differs by 0.08 eV between cluster and slab, or 3% of that value. In six other cases, ωB97M-V's values on a cluster lay a mean 0.07 eV (6%) from its values on the whole slab in our DFT code, mostly binding more, and 0.19 eV (25%) for one adsorption.", "zero_point_terms": "They are harmonic, from the vibrations of 10 atoms at and around the reacting bonds, with all the others held. Each is for r²SCAN+rVV10's own states, and needn't suit a method whose value is between others. DFT's are from central differences of 0.03 Å, which soften the turning of an X–H, so that a free H₂'s or HF's reads up to about 200i cm⁻¹. "}, "known_errors": ["This sort of step hasn't been checked against measurements. Where 17 of our saddles' energies from the gas were set against experiments, mostly for small molecules on silicon and metals, r²SCAN+rVV10 was off by 0.38 eV on average (70% of their mean size), and too low in 16. On the same structures the error was 0.30 eV (55%) in rev-vdW-DF2, 0.28 eV (51%) in RPBE. These checks, and any counts of repeated searches, are from calculations in our DFT code, another code. On our DFT code's structures for 81 cases, VASP's barriers and energies differed from that code's by a mean 0.016 eV in r²SCAN+rVV10 (1.4% of their mean size), by 0.009 eV or less in HSE06-D3(BJ) and RPBE (under 1%), and by 0.031 eV in rev-vdW-DF2 (3%). In the 38 quickest of 64 cases that were repeated whole, r²SCAN+rVV10's values differed by a median 0.013 eV (1%). But three of those searches ended with another path or site, and had values up to fourfold, or 1.5 eV, apart.", "In 97 random steps of this kind, searched with one potential, a second search with twice the tries found a path more than 0.1 eV lower, or one with no barrier, in 16, where barriers averaged 0.9 eV. Three slower ones hadn't ended, and neither search can find a mechanism that wasn't among its routes.", "In our DFT code, a finer k-mesh moved barriers and reaction energies by under 0.01 eV on average (under 1%), and by 0.17 eV at most.", "Energies are electronic ones, extrapolated to no smearing, with no zero-point, thermal or entropy terms and no spin–orbit coupling. They hold for this slab and coverage, and the slab's size wasn't varied for this case."], "reacting_bonds": {"site_and_mechanism": "at a SiH bonded to three Si, with that group's own hydrogen", "bonds_to_form": ["H67–Cl74", "Si73–Si49"], "bonds_to_break": ["Si49–H67", "Si73–Cl74"]}, "outcome": "One saddle was found on the path.", "values": [{"quantity": "barrier", "definition": "The energy of the saddle less that of the path's start.", "eV": {"r²SCAN+rVV10": 2.69, "CCSD(T) on a cluster": 2.96, "HSE06-D3(BJ)": 2.64, "rev-vdW-DF2": 2.43, "RPBE": 3.12, "ωB97M-V on a cluster": 2.95}, "agreement": "The slab's 3 methods with dispersion span 0.26 eV, or 10% of r²SCAN+rVV10's value.", "zero_point_term_to_add_eV": {"r²SCAN+rVV10": -0.09}}, {"quantity": "saddle's energy from the gas", "definition": "The energy of the saddle less that of the reactants apart. It's negative where the saddle lies below the gas's level.", "eV": {"r²SCAN+rVV10": 2.42, "CCSD(T) on a cluster": 2.61, "HSE06-D3(BJ)": 2.23, "rev-vdW-DF2": 2.12, "RPBE": 3.27, "ωB97M-V on a cluster": 2.58}, "agreement": "The slab's 3 methods with dispersion agree on the sign, and span 0.30 eV, or 12% of r²SCAN+rVV10's value. RPBE, without dispersion, has the same sign as r²SCAN+rVV10.", "zero_point_term_to_add_eV": {"r²SCAN+rVV10": -0.08}}, {"quantity": "reverse barrier", "definition": "The energy of the saddle less that of the path's end.", "eV": {"r²SCAN+rVV10": 2.06, "CCSD(T) on a cluster": 2.41, "HSE06-D3(BJ)": 2.22, "rev-vdW-DF2": 1.93, "RPBE": 2.22, "ωB97M-V on a cluster": 2.36}, "agreement": "The slab's 3 methods with dispersion span 0.29 eV, or 14% of r²SCAN+rVV10's value.", "zero_point_term_to_add_eV": {"r²SCAN+rVV10": -0.05}}, {"quantity": "largest rise", "definition": "Each method's own largest rise from one state to a later one, between the reactants and the products, among the states that it calculated. In r²SCAN+rVV10 it's from the path's start to the saddle.", "eV": {"r²SCAN+rVV10": 2.69, "CCSD(T) on a cluster": 2.96, "HSE06-D3(BJ)": 2.64, "rev-vdW-DF2": 2.43, "RPBE": 3.27, "ωB97M-V on a cluster": 2.95}, "agreement": "The slab's 3 methods with dispersion span 0.26 eV, or 10% of r²SCAN+rVV10's value.", "zero_point_term_to_add_eV": {"r²SCAN+rVV10": -0.09}}, {"quantity": "adsorption energy", "definition": "The energy of the path's start less that of the reactants apart. It's negative where the gas binds, before it reacts. Only places near the reacting sites were searched.", "eV": {"r²SCAN+rVV10": -0.27, "CCSD(T) on a cluster": -0.36, "HSE06-D3(BJ)": -0.41, "rev-vdW-DF2": -0.31, "RPBE": 0.14, "ωB97M-V on a cluster": -0.38}, "agreement": "The slab's 3 methods with dispersion agree on the sign, and span 0.14 eV, or 52% of r²SCAN+rVV10's value. RPBE, without dispersion, has the opposite sign to r²SCAN+rVV10.", "zero_point_term_to_add_eV": {"r²SCAN+rVV10": 0.01}}, {"quantity": "reaction energy", "definition": "The energy of the products apart less that of the reactants apart. It's negative where the step releases energy. The surface after was relaxed from this path's end, and may not be in its lowest form.", "eV": {"r²SCAN+rVV10": 0.56, "CCSD(T) on a cluster": 0.39, "HSE06-D3(BJ)": 0.24, "rev-vdW-DF2": 0.39, "RPBE": 0.99, "ωB97M-V on a cluster": 0.43}, "agreement": "The slab's 3 methods with dispersion agree on the sign, and span 0.32 eV, or 57% of r²SCAN+rVV10's value. RPBE, without dispersion, has the same sign as r²SCAN+rVV10.", "zero_point_term_to_add_eV": {"r²SCAN+rVV10": -0.05}}, {"quantity": "reaction energy to the lowest product found", "definition": "The same equation's energy, to the lowest product of a separate search over sites and conformers, which a learned potential proposed and DFT relaxed. No path to that product was calculated. This case's series take this value. Its route or site, before it relaxed: at a SiH bonded to three Si, with that group's own hydrogen. In it Si49 is bonded to Si73, Si40, Si39 and Si37; Si73 is bonded to Cl77, Cl74, Cl76 and Si49.", "eV": {"r²SCAN+rVV10": 0.5, "HSE06-D3(BJ)": 0.18, "rev-vdW-DF2": 0.34, "RPBE": 0.96}, "agreement": "The slab's 3 methods with dispersion agree on the sign, and span 0.32 eV, or 64% of r²SCAN+rVV10's value. RPBE, without dispersion, has the same sign as r²SCAN+rVV10."}, {"quantity": "reaction energy before anything leaves", "definition": "The energy of the path's end less that of the reactants apart.", "eV": {"r²SCAN+rVV10": 0.36, "CCSD(T) on a cluster": 0.19, "HSE06-D3(BJ)": 0.01, "rev-vdW-DF2": 0.19, "RPBE": 1.05, "ωB97M-V on a cluster": 0.22}, "agreement": "The slab's 3 methods with dispersion agree on the sign, and span 0.35 eV, or 97% of r²SCAN+rVV10's value. RPBE, without dispersion, has the same sign as r²SCAN+rVV10.", "zero_point_term_to_add_eV": {"r²SCAN+rVV10": -0.03}}, {"quantity": "desorption energy of what leaves", "definition": "The energy of the products apart less that of the path's end. It includes the surface's relaxation afterwards, and no barrier to it was searched for.", "eV": {"r²SCAN+rVV10": 0.2, "CCSD(T) on a cluster": 0.2, "HSE06-D3(BJ)": 0.23, "rev-vdW-DF2": 0.2, "RPBE": -0.06, "ωB97M-V on a cluster": 0.21}, "agreement": "The slab's 3 methods with dispersion agree on the sign, and span 0.03 eV, or 15% of r²SCAN+rVV10's value. RPBE, without dispersion, has the opposite sign to r²SCAN+rVV10.", "zero_point_term_to_add_eV": {"r²SCAN+rVV10": -0.01}}], "rate_constants": {"about": "log₁₀ of rates in s⁻¹ over one saddle at one site, by harmonic transition-state theory. Each takes its method's energies, and r²SCAN+rVV10's quantum vibrations of the atoms that the zero-point terms cover, with those under 50 cm⁻¹ raised to that. The spread is that of the methods with dispersion. It isn't the whole error, since tunnelling, other paths, anharmonic motion and the other atoms' entropy are left out. None is given where a barrier is too low for the theory, or from a molecule that the method binds by under 3kT. They haven't been checked against measurements, and aren't rates of growth or etching.", "tables": [{"of": "From the gas over the saddle. It's for a free site and an ideal gas at 1 Torr, and holds while adsorbed molecules mostly desorb again. None is given where they would mostly fill the site.", "rates": [{"celsius": 100, "log10_per_second": {"r²SCAN+rVV10": -30.4, "CCSD(T) on a cluster": -33.0, "HSE06-D3(BJ)": -28.0, "rev-vdW-DF2": -26.5, "RPBE": -42.0, "ωB97M-V on a cluster": -32.6}, "spread_in_decades": 6.5}, {"celsius": 200, "log10_per_second": {"r²SCAN+rVV10": -23.5, "CCSD(T) on a cluster": -25.5, "HSE06-D3(BJ)": -21.6, "rev-vdW-DF2": -20.4, "RPBE": -32.6, "ωB97M-V on a cluster": -25.3}, "spread_in_decades": 5.1}, {"celsius": 300, "log10_per_second": {"r²SCAN+rVV10": -19.0, "CCSD(T) on a cluster": -20.6, "HSE06-D3(BJ)": -17.4, "rev-vdW-DF2": -16.4, "RPBE": -26.5, "ωB97M-V on a cluster": -20.4}, "spread_in_decades": 4.2}, {"celsius": 400, "log10_per_second": {"r²SCAN+rVV10": -15.7, "CCSD(T) on a cluster": -17.2, "HSE06-D3(BJ)": -14.4, "rev-vdW-DF2": -13.6, "RPBE": -22.1, "ωB97M-V on a cluster": -17.0}, "spread_in_decades": 3.6}]}, {"of": "From the path's start over the saddle. The molecule can desorb instead, so this doesn't rank gases by how readily they react.", "rates": [{"celsius": 100, "log10_per_second": {"r²SCAN+rVV10": -22.5, "CCSD(T) on a cluster": -26.2, "HSE06-D3(BJ)": -21.9, "rev-vdW-DF2": -19.0, "RPBE": null, "ωB97M-V on a cluster": -26.1}, "spread_in_decades": 7.2}, {"celsius": 200, "log10_per_second": {"r²SCAN+rVV10": -15.0, "CCSD(T) on a cluster": -17.9, "HSE06-D3(BJ)": -14.5, "rev-vdW-DF2": -12.2, "RPBE": null, "ωB97M-V on a cluster": -17.8}, "spread_in_decades": 5.7}, {"celsius": 300, "log10_per_second": {"r²SCAN+rVV10": -10.1, "CCSD(T) on a cluster": -12.5, "HSE06-D3(BJ)": -9.7, "rev-vdW-DF2": -7.8, "RPBE": null, "ωB97M-V on a cluster": -12.4}, "spread_in_decades": 4.7}, {"celsius": 400, "log10_per_second": {"r²SCAN+rVV10": -6.7, "CCSD(T) on a cluster": -8.7, "HSE06-D3(BJ)": -6.3, "rev-vdW-DF2": -4.7, "RPBE": null, "ωB97M-V on a cluster": -8.7}, "spread_in_decades": 4.0}]}, {"of": "Backwards from the path's end over the saddle. The molecule can desorb instead, so this doesn't rank gases by how readily they react.", "rates": [{"celsius": 100, "log10_per_second": {"r²SCAN+rVV10": -16.1, "CCSD(T) on a cluster": -20.9, "HSE06-D3(BJ)": -18.3, "rev-vdW-DF2": -14.4, "RPBE": null, "ωB97M-V on a cluster": -20.1}, "spread_in_decades": 6.5}, {"celsius": 200, "log10_per_second": {"r²SCAN+rVV10": -10.4, "CCSD(T) on a cluster": -14.2, "HSE06-D3(BJ)": -12.2, "rev-vdW-DF2": -9.1, "RPBE": null, "ωB97M-V on a cluster": -13.6}, "spread_in_decades": 5.1}, {"celsius": 300, "log10_per_second": {"r²SCAN+rVV10": -6.7, "CCSD(T) on a cluster": -9.9, "HSE06-D3(BJ)": -8.2, "rev-vdW-DF2": -5.6, "RPBE": null, "ωB97M-V on a cluster": -9.4}, "spread_in_decades": 4.3}, {"celsius": 400, "log10_per_second": {"r²SCAN+rVV10": -4.1, "CCSD(T) on a cluster": -6.8, "HSE06-D3(BJ)": -5.4, "rev-vdW-DF2": -3.2, "RPBE": null, "ωB97M-V on a cluster": -6.4}, "spread_in_decades": 3.6}]}]}, "notes": ["HSE06-D3(BJ)'s exact exchange is on VASP's coarser grid (PRECFOCK = Fast). "], "states": {"about": "All of these are r²SCAN+rVV10's, unless a key names another method. An atom's number is its place in the cell, and a bonded neighbour is any atom within about 1.3 times the sum of the covalent radii, which at a saddle can be a mere contact. Energies count from the surface before the step, with any arriving gas far away. An imaginary wavenumber is from DFT's curvature along a direction that the optimiser's model gave, so its size is roughly a lower limit. Stiff vibrations are the harmonic ones above 1300 cm⁻¹, of the atoms around the reacting bonds alone. A slab's gap and edges are those of the whole thin slab at its k-points, surface states and underside included, so they aren't the material's own. Those points omit Γ, so they can overstate even the slab's gap, and serve only to compare states. Where a molecule has no bound empty level, its LUMO is a state of its box. The dipole is the whole cell's, and is positive where its positive end is on top. Bader's charges are left out where their basins were doubtful, and on a slab with covalent bonds between like atoms, where their signs can mislead. Hirshfeld's are on another scale, and are usually several times smaller. ", "in_order": [{"state": "the surface before the step", "is": "a minimum", "lengths_Å": {"Si49–H67": 1.5}, "stiff_vibrations_per_cm": [2142], "bonded_neighbours_Å": {"Si49": "H67 1.50, Si40 2.35, Si39 2.35, Si37 2.35", "H67": "Si49 1.50"}, "hirshfeld_charges_e": {"Si49": 0.06, "H67": -0.07}, "gap_eV": {"r²SCAN+rVV10": 1.43, "HSE06-D3(BJ)": 1.85}, "band_edges_from_the_vacuum_eV": {"r²SCAN+rVV10": {"highest_filled": -5.05, "lowest_empty": -3.62}, "HSE06-D3(BJ)": {"highest_filled": -5.27, "lowest_empty": -3.42}}, "dipole_e_Å": 0.0}, {"state": "the arriving gas", "is": "a molecule of SiCl₄", "lengths_Å": {"Si73–Cl74": 2.02}, "bonded_neighbours_Å": {"Si73": "Cl75 2.02, Cl77 2.02, Cl76 2.02, Cl74 2.02", "Cl74": "Si73 2.02"}, "hirshfeld_charges_e": {"Si73": 0.34, "Cl74": -0.09}, "homo_lumo_gap_eV": {"r²SCAN+rVV10": 7.12, "HSE06-D3(BJ)": 7.92}}, {"state": "the path's start", "is": "a minimum", "energy_eV": -0.27, "lengths_Å": {"H67–Cl74": 3.07, "Si73–Si49": 4.55, "Si49–H67": 1.49, "Si73–Cl74": 2.02}, "stiff_vibrations_per_cm": [2197], "bonded_neighbours_Å": {"Si49": "H67 1.49, Si39 2.34, Si40 2.34, Si37 2.34", "H67": "Si49 1.49", "Si73": "Cl76 2.02, Cl74 2.02, Cl75 2.02, Cl77 2.02", "Cl74": "Si73 2.02"}, "hirshfeld_charges_e": {"Si49": 0.05, "H67": -0.09, "Si73": 0.35, "Cl74": -0.06}, "gap_eV": {"r²SCAN+rVV10": 1.43, "HSE06-D3(BJ)": 1.85}, "dipole_e_Å": 0.01}, {"state": "the saddle", "is": "a saddle", "energy_eV": 2.42, "lengths_Å": {"H67–Cl74": 1.78, "Si73–Si49": 2.89, "Si49–H67": 1.82, "Si73–Cl74": 2.78}, "angles_deg": {"Si49–H67–Cl74": 141, "Si73–Cl74–H67": 35, "H67–Si49–Si73": 32, "Cl74–Si73–Si49": 73}, "imaginary_wavenumber_per_cm": 754, "stiff_vibrations_per_cm": [1433], "bonded_neighbours_Å": {"Si49": "H67 1.82, Si37 2.36, Si39 2.36, Si40 2.36, Si73 2.89", "H67": "Si73 1.67, Si49 1.82", "Si73": "H67 1.67, Cl76 2.02, Cl75 2.02, Cl77 2.05, Si49 2.89", "Cl74": "none"}, "hirshfeld_charges_e": {"Si49": 0.07, "H67": -0.04, "Si73": 0.33, "Cl74": -0.17}, "gap_eV": {"r²SCAN+rVV10": 1.37, "HSE06-D3(BJ)": 1.8}, "dipole_e_Å": -0.3}, {"state": "the path's end", "is": "a minimum", "energy_eV": 0.36, "lengths_Å": {"H67–Cl74": 1.28, "Si73–Si49": 2.36, "Si49–H67": 4.94, "Si73–Cl74": 4.66}, "stiff_vibrations_per_cm": [2902], "bonded_neighbours_Å": {"Si49": "Si39 2.36, Si40 2.36, Si37 2.36, Si73 2.36", "H67": "Cl74 1.28", "Si73": "Cl77 2.04, Cl75 2.05, Cl76 2.06, Si49 2.36", "Cl74": "H67 1.28"}, "hirshfeld_charges_e": {"Si49": -0.01, "H67": 0.08, "Si73": 0.27, "Cl74": -0.08}, "gap_eV": {"r²SCAN+rVV10": 1.43, "HSE06-D3(BJ)": 1.85}, "dipole_e_Å": -0.22}, {"state": "the surface after the step", "is": "a minimum", "lengths_Å": {"Si73–Si49": 2.36}, "bonded_neighbours_Å": {"Si49": "Si40 2.35, Si37 2.36, Si39 2.36, Si73 2.36", "Si73": "Cl77 2.05, Cl76 2.05, Cl75 2.05, Si49 2.36"}, "hirshfeld_charges_e": {"Si49": -0.01, "Si73": 0.27}, "gap_eV": {"r²SCAN+rVV10": 1.43, "HSE06-D3(BJ)": 1.85}, "band_edges_from_the_vacuum_eV": {"r²SCAN+rVV10": {"highest_filled": -5.36, "lowest_empty": -3.94}, "HSE06-D3(BJ)": {"highest_filled": -5.62, "lowest_empty": -3.77}}, "dipole_e_Å": -0.19}, {"state": "the leaving gas", "is": "a molecule of HCl", "lengths_Å": {"H67–Cl74": 1.28}, "stiff_vibrations_per_cm": [2973], "bonded_neighbours_Å": {"H67": "Cl74 1.28", "Cl74": "H67 1.28"}, "hirshfeld_charges_e": {"H67": 0.11, "Cl74": -0.11}, "homo_lumo_gap_eV": {"r²SCAN+rVV10": 7.8, "HSE06-D3(BJ)": 8.31}}]}, "structures": {"about": "Positions in Å of the reacting groups and the atoms that hold them, with the vacuum along +z. The slab is periodic in its plane, so two bonded atoms may be printed a cell apart. The minima and saddles are r²SCAN+rVV10's.", "the path's start": "Si37 5.76 5.55 13.76; Si39 7.69 2.21 13.76; Si40 9.61 5.55 13.76; Si49 7.69 4.43 14.50; H67 7.69 4.43 15.99; Si73 7.77 4.37 19.05; Cl74 9.44 5.30 18.37; Cl75 7.71 2.47 18.35; Cl76 7.81 4.34 21.07; Cl77 6.13 5.38 18.43", "the saddle": "Si37 5.72 5.58 13.85; Si39 7.69 2.19 13.84; Si40 9.63 5.56 13.84; Si49 7.67 4.45 14.54; H67 8.35 4.06 16.18; Si73 7.37 4.62 17.41; Cl74 9.75 3.26 16.93; Cl75 6.87 2.91 18.37; Cl76 8.59 5.93 18.35; Cl77 5.59 5.63 17.36", "the path's end": "Si37 5.76 5.55 13.80; Si39 7.69 2.20 13.80; Si40 9.62 5.55 13.80; Si49 7.69 4.44 14.55; H67 10.47 2.90 18.32; Si73 7.68 4.43 16.92; Cl74 11.56 2.21 18.24; Cl75 7.69 2.53 17.71; Cl76 9.35 5.34 17.71; Cl77 6.06 5.39 17.71"}, "run_times": ["search for the step's paths with the learned potential PET-MAD and D3(BJ) (77 atoms): 2,261 s on 16 vCPUs (AMD EPYC).", "first guesses at the step's saddles with the learned potential PET-MAD and D3(BJ) (77 atoms): 223 s on 16 vCPUs (AMD EPYC).", "searches for saddles and their ends with a learned potential, and not DFT, 3 runs (77 atoms): 8 to 166 s each on one shared H100.", "relaxations with a learned potential, and not DFT, 2 runs (75 to 77 atoms): 9 to 17 s each on one shared H100.", "checks of the proposed structures with the learned potential PET-MAD and D3(BJ), 2 runs (77 atoms): 28 to 45 s each on 8 vCPUs (AMD EPYC).", "search for the lowest product with the learned potential PET-MAD and D3(BJ) (77 atoms): 142 s on 16 vCPUs (AMD EPYC).", "single points of a molecule or a capped cluster in HSE06-D3(BJ), ωB97M-V, r²SCAN+rVV10, in a triple-zeta basis, in PySCF, 7 runs (2 to 19 atoms): 16 to 267 s each on 8 vCPUs (AMD EPYC, Intel Xeon).", "CCSD(T) of a molecule or a capped cluster in a triple-zeta basis, with MP2 in a quadruple-zeta one, in PySCF, 3 runs (2 to 14 atoms): 11 to 59 s each on 8 vCPUs (AMD EPYC).", "CCSD(T) of a molecule or a capped cluster in a triple-zeta basis, with MP2 in a quadruple-zeta one, in PySCF, 4 runs (17 to 19 atoms): 521 to 1,052 s each on 16 vCPUs (AMD EPYC, Intel Xeon)."]}